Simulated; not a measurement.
{"formula": "V4OF11", "space_group": "P1", "property": "relaxed structure and formation energy", "method": {"name": "r²SCAN+U (U = 1 eV on V)", "program": "dft", "known_error": "On oxides and halides with a U in our tests, it missed measured formation enthalpies by 0.03 eV per atom and volumes by 1% on average. Its competing phases and elements may have used any of our builds. Put on one zero, their energies agreed within 0.13 meV per atom in nine of ten, but about one magnetic run in fifty ended in another state."}, "notes": ["A learned potential took the relaxation's first steps, and DFT finished it. No distortion of lower symmetry was looked for, except any that an order of spins or orbitals brings, so the crystal may be unstable against one.", "The hull is built from a list of measured and predicted phases of these elements, in the same method. Most of those were relaxed by a learned potential and then loosely by DFT, which in a few left the potential's cell as it was.", "The energies of the metals with a U, and of O₂, F₂ and Cl₂, each have a shift that is fitted to measured formation enthalpies.", "In our tests on fluorides of Cr and Co, the method favoured the metal's higher valence by about 0.2 eV per metal atom, which bears on the energy above the hull.", "A label such as V1 counts that element's sites, in the structure's order.", "The formation energy is relative to V's fitted energy, O₂'s fitted energy and F₂'s fitted energy.", "In our tests on five chlorides and bromides, the gap in r²SCAN with a U was up to 1.5 eV too narrow. We have tested no fluoride, whose gap may be several eV too narrow.", "r²SCAN+U can choose the wrong magnetic order, or give one to a crystal that really has none."], "caution": "Some of these results are doubtful; see the notes after them.", "values": {"formation_energy_eV_per_atom": -3.117, "energy_above_hull_meV_per_atom": 0, "band_gap_eV": 1.27, "density_g_per_cm3": 3.55, "volume_Å3_per_atom": 12.55, "magnetic_order": "ferromagnetic", "kind_of_order_is_decided_in_this_method": false, "net_moment_μB_per_formula_unit": 7.0, "dimensions_of_bonding": 3, "is_polar": true, "nearest_neighbours_Å": {"V–O": 1.64, "V–F": 1.9}, "neighbours": {"V1 and V2": "5 F at 1.90 to 2.00 Å and 1 O at 1.93 Å [VF₅O octahedron, angles 87 to 94°]", "V3, V5, V6 and V8": "6 F at 1.90 to 1.99 Å [VF₆ octahedron]", "V4 and V7": "1 O at 1.64 Å and 5 F at 1.91 to 2.04 Å [VOF₅ octahedron, uneven bonds, angles 82 to 100°]", "O1 and O2": "2 V (1 at 1.64 and 1 at 1.93 Å) (154° apart)", "F1, F2, F3, F4, F5, F6, F7, F8, F9, F10, F11, F12, F13, F14, F15, F16, F17, F18, F19, F20, F21 and F22": "2 V at 1.90 to 2.04 Å (141 to 152° apart)"}, "shortest_distances_of_other_pairs_Å": {"V–V": 3.48}, "lowest_mixture_of_other_formulas": [{"formula": "VF3", "space_group": "R-3c", "share_of_atoms": 0.5, "formation_energy_eV_per_atom": -3.192}, {"formula": "V2OF5", "space_group": "C2", "share_of_atoms": 0.5, "formation_energy_eV_per_atom": -3.04, "structure_is_from": "the Materials Project"}], "energy_above_that_mixture_meV_per_atom": -1}, "structure": {"cell": {"a": 5.093, "b": 5.317, "c": 17.023, "alpha": 83.61, "beta": 81.5, "gamma": 61.84}, "sites": [["V", "1a", 0, 0, 0], ["V", "1a", 0.1046, 0.1292, 0.6315], ["V", "1a", 0.2394, 0.2546, 0.2497], ["V", "1a", 0.3666, 0.4115, 0.8817], ["V", "1a", 0.4842, 0.5057, 0.5026], ["V", "1a", 0.6173, 0.6298, 0.1255], ["V", "1a", 0.7534, 0.7805, 0.7531], ["V", "1a", 0.8605, 0.8799, 0.3758], ["O", "1a", 0.2778, 0.6797, 0.9371], ["O", "1a", 0.935, 0.9595, 0.7164], ["F", "1a", 0.0331, 0.0358, 0.2829], ["F", "1a", 0.0258, 0.4073, 0.1588], ["F", "1a", 0.0251, 0.4428, 0.6916], ["F", "1a", 0.1932, 0.8202, 0.5653], ["F", "1a", 0.2088, 0.8546, 0.0914], ["F", "1a", 0.2113, 0.2144, 0.9661], ["F", "1a", 0.25, 0.6742, 0.4101], ["F", "1a", 0.2697, 0.2946, 0.5378], ["F", "1a", 0.4479, 0.071, 0.8197], ["F", "1a", 0.4658, 0.1015, 0.3407], ["F", "1a", 0.4593, 0.4686, 0.2153], ["F", "1a", 0.4937, 0.9165, 0.667], ["F", "1a", 0.531, 0.5453, 0.788], ["F", "1a", 0.554, 0.9331, 0.1881], ["F", "1a", 0.6856, 0.3278, 0.0619], ["F", "1a", 0.6985, 0.7189, 0.4691], ["F", "1a", 0.7205, 0.3384, 0.5942], ["F", "1a", 0.7695, 0.7986, 0.0363], ["F", "1a", 0.7678, 0.1623, 0.9108], ["F", "1a", 0.7772, 0.1967, 0.4382], ["F", "1a", 0.9305, 0.5706, 0.315], ["F", "1a", 0.9744, 0.5824, 0.8424]], "relaxed_in": "r²SCAN+U (U = 1 eV on V)", "before_relaxation": {"source": "a calculated one from the Materials Project", "space_group": "P1", "cell": {"a": 5.074, "b": 5.306, "c": 16.866, "alpha": 83.74, "beta": 81.46, "gamma": 61.95}, "sites": [["V", "1a", 0, 0, 0], ["V", "1a", 0.0954, 0.131, 0.6326], ["V", "1a", 0.2333, 0.2573, 0.2514], ["V", "1a", 0.3617, 0.4135, 0.8821], ["V", "1a", 0.4777, 0.5073, 0.5021], ["V", "1a", 0.6125, 0.6316, 0.1262], ["V", "1a", 0.7443, 0.7838, 0.7537], ["V", "1a", 0.8548, 0.8832, 0.3766], ["O", "1a", 0.2691, 0.691, 0.9388], ["O", "1a", 0.9257, 0.9721, 0.7151], ["F", "1a", 0.0177, 0.0395, 0.2849], ["F", "1a", 0.0215, 0.4081, 0.1587], ["F", "1a", 0.022, 0.45, 0.6902], ["F", "1a", 0.1728, 0.8283, 0.566], ["F", "1a", 0.2025, 0.8562, 0.0935], ["F", "1a", 0.2044, 0.2226, 0.9694], ["F", "1a", 0.2616, 0.6577, 0.41], ["F", "1a", 0.274, 0.2857, 0.5375], ["F", "1a", 0.4349, 0.0775, 0.8209], ["F", "1a", 0.4474, 0.1081, 0.3437], ["F", "1a", 0.4535, 0.4718, 0.2171], ["F", "1a", 0.4865, 0.9224, 0.6658], ["F", "1a", 0.5227, 0.5506, 0.7867], ["F", "1a", 0.5493, 0.9357, 0.19], ["F", "1a", 0.6791, 0.3277, 0.0626], ["F", "1a", 0.696, 0.7229, 0.4673], ["F", "1a", 0.7096, 0.3565, 0.5927], ["F", "1a", 0.7633, 0.8023, 0.0367], ["F", "1a", 0.7663, 0.1674, 0.9109], ["F", "1a", 0.7925, 0.1891, 0.4388], ["F", "1a", 0.9178, 0.5769, 0.3136], ["F", "1a", 0.9643, 0.5899, 0.8441]]}}, "notes_on_the_results": {"notes": ["Through its 0 to 1 O and 5 to 6 F, each V shares corners with 6 V (V–O/F–V 141 to 154°).", "Without a learned potential's first steps, DFT ends in a similar structure, which isn't clearly lower.", "Another structure of this formula, one from the Materials Project in space group C2, is level with the crystal, and has nearly the same volume.", "The magnetic order is undecided, since the lowest states are too close to rank with confidence.", "Occupations of the d shells' natural orbitals, out of 1 for each spin, with U = 1 eV on V: V1, majority 0.95, 0.94, 0.22, 0.20, 0.14 and minority 0.19, 0.18, 0.09, 0.07 × 2; V2, majority 0.95, 0.94, 0.22, 0.20, 0.14 and minority 0.19, 0.18, 0.09, 0.07 × 2; V3, majority 0.98 × 2, 0.22, 0.17, 0.14 and minority 0.18, 0.16, 0.09, 0.07, 0.06; V4, majority 0.98, 0.37, 0.36, 0.30, 0.19 and minority 0.28, 0.18 × 2, 0.17, 0.07. Other sites are left out.", "The electrons with a U may settle in several states, and this is the lowest that a search found in this cell.", "Whether the band gap is direct is left open, since the calculated cell is nearly 4 copies of a smaller one, whose bands it folds together."]}, "run_times": {"relaxation_and_ground_state": ["The learned potential PET-OMat, first guess at the structure, which DFT may not use (32 atoms): 28 s on 4 vCPUs (Intel Xeon).", "r²SCAN+U single point, 126 runs: from 11 s (32 atoms, 16 k-points, spin-polarised, light settings) to 5.8 min (32 atoms, 112 k-points, spin-polarised) on 16 vCPUs, summing to 1.8 h.", "r²SCAN+U search for the lowest filling of the orbitals, 4 runs (32 atoms, 9 k-points, spin-polarised, light settings): 90 s to 31 min each on 4 vCPUs (Intel Xeon), summing to 45 min.", "r²SCAN+U relaxation, 12 runs (spin-polarised): from 45 s (32 atoms, 30 k-points, 3 steps) to 7.7 min (32 atoms, 60 k-points, 15 steps) on 16 vCPUs, summing to 25 min.", "r²SCAN+U single point with band energies, 2 runs (32 atoms, 112 k-points, spin-polarised): 90 s (bands at 69 k-points) and 91 s (bands at 14 k-points) on 16 vCPUs.", "Together these used 39 vCPU-hours."]}}